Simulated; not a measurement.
{"series": "Capture at the levels of Sc_Al–Si_Al in wurtzite AlN", "what_changes": "the charge", "about": "These values are gathered from the members' own records, and the series may have further members that aren't given here. A pair of members is compared in the methods that have both. The methods disagree on it if two put it in opposite orders, each by more than any stated margin, and it's otherwise too close to tell if one is within that margin. Signs are counted likewise. A percentage is null where the mean size is within the margin. Agreement between methods doesn't show that they're right.", "quantities": [{"quantity": "the level above the valence band, in eV", "methods_and_checks": ["DFT, in supercells of 120 to 224 sites, with the screened hybrid HSE06, r²SCAN with 1/ε∞ of exact exchange (DD-r²SCAN), the middle-range hybrid HISS and plain r²SCAN. Each has its own band edges and its own curves, along the line between the two charges' minima. A small v is a vacancy. HSE06's levels passed their lab check, missing 55 measured ones, mostly in Si, Ge and GaN, by 0.13 eV on average (10% of the gap), while HISS's and r²SCAN's failed it. HSE06's differences within a host missed by 0.14 eV, nearly their own mean size, its only three in oxides were about 0.4 eV too shallow, and no gate oxide or silicon nitride was checked."], "members": [{"member": "(+1/0)", "note": "Its own record has further notes.", "HSE06": 5.12, "DD-r²SCAN": 5.62, "HISS": 5.65, "r²SCAN": 4.51}, {"member": "(0/-1)", "HSE06": 5.3, "DD-r²SCAN": 5.91, "HISS": 5.88, "r²SCAN": 4.76}], "agreement": {"margin": 0.03, "all methods": {"on_each_member's_sign": {"agree": 2, "disagree": 0}, "on_each_pair's_order": {"disagree": 0}}, "DD-r²SCAN against HSE06": {"on_each_member's_sign": {"agree": 2, "disagree": 0}, "on_each_pair's_order": {"disagree": 0}, "mean_difference": 0.555, "mean_absolute_difference_as_percent_of_the_mean_size": 10.7, "mean_absolute_difference_in_changes_between_members_as_percent_of_their_mean_size": 61.1}, "HISS against HSE06": {"on_each_member's_sign": {"agree": 2, "disagree": 0}, "on_each_pair's_order": {"disagree": 0}, "mean_difference": 0.555, "mean_absolute_difference_as_percent_of_the_mean_size": 10.7, "mean_absolute_difference_in_changes_between_members_as_percent_of_their_mean_size": 27.8}, "r²SCAN against HSE06": {"on_each_member's_sign": {"agree": 2, "disagree": 0}, "on_each_pair's_order": {"disagree": 0}, "mean_difference": -0.575, "mean_absolute_difference_as_percent_of_the_mean_size": 11.0, "mean_absolute_difference_in_changes_between_members_as_percent_of_their_mean_size": 38.9}}}, {"quantity": "the mean of the two charges' relaxation energies, in eV", "methods_and_checks": ["DFT, in supercells of 120 to 224 sites, with the screened hybrid HSE06, r²SCAN with 1/ε∞ of exact exchange (DD-r²SCAN), the middle-range hybrid HISS and plain r²SCAN. Each has its own band edges and its own curves, along the line between the two charges' minima. A small v is a vacancy. These missed their lab check: 20 in HSE06, mostly in GaN, were too large by 0.17 eV on average (53% of their mean), as an offset and not a factor, though changes within a host were good to 28%."], "members": [{"member": "(+1/0)", "note": "Its own record has further notes.", "HSE06": 0.91, "DD-r²SCAN": 1.05, "r²SCAN": 0.92}, {"member": "(0/-1)", "HSE06": 1.44, "DD-r²SCAN": 1.59, "HISS": 1.7, "r²SCAN": 1.37}]}, {"quantity": "the classical barrier to capturing an electron, in eV, where the level is in the gap and the curves give one under 2.5", "methods_and_checks": ["DFT, in supercells of 120 to 224 sites, with the screened hybrid HSE06, r²SCAN with 1/ε∞ of exact exchange (DD-r²SCAN), the middle-range hybrid HISS and plain r²SCAN. Each has its own band edges and its own curves, along the line between the two charges' minima. A small v is a vacancy. These missed their lab check: half of 16 in HSE06 were 0.12 to 2.3 eV where the measured activation energy is under 0.09, so a high one doesn't show that the real capture is slow."], "members": [{"member": "(+1/0)", "note": "Its own record has further notes. HSE06's, DD-r²SCAN's and HISS's rest on an extended curve.", "HSE06": 0.05, "DD-r²SCAN": 0.0, "HISS": 0.0, "r²SCAN": 0.08}, {"member": "(0/-1)"}]}]}